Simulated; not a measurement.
{"formula": "Ba8Pd3Pt2", "space_group": "C2/m", "property": "electric field gradients and quadrupole couplings", "method": {"name": "r²SCAN", "program": "our DFT code", "known_error": "These runs use's own PAW data, which differ from the ground state's."}, "notes": ["The gradients are for atoms at rest. Vzz is the tensor's principal value of largest size. A coupling is the size of eQVzz/h, for the isotope's tabulated quadrupole moment Q (Stone, IAEA, INDC(NDS)-0833, 2021). A site's number counts its element's sites in the structure's order.", "Spin–orbit coupling is left out, which can move the gradients at and beside Pt. In our tests it moved some heavy elements' by next to nothing, and Bi's in Bi₂Se₃ by over half.", "We haven't compared a gradient at Pt with measurement, so the known error doesn't cover it."], "caution": "Some of these results are doubtful; see the notes after them.", "structure": {"cell": {"a": 15.848, "b": 9.188, "c": 7.935, "beta": 109.54}, "sites": [["Ba", "4i", 0.1187, 0, 0.7395], ["Ba", "4i", 0.3751, 0, 0.2808], ["Ba", "8j", 0.128, 0.2375, 0.2679], ["Pd", "2a", 0, 0, 0], ["Pd", "4h", 0, 0.2526, 0.5], ["Pt", "4i", 0.2529, 0, 0.5143]], "relaxed_in": "r²SCAN", "starting_structure": "a calculated one from the Alexandria database"}, "values": {"sites": {"Ba1": {"Vzz_1e21_V_per_m2": -6.14, "asymmetry": 0.17, "isotope": "137Ba", "quadrupole_coupling_size_MHz": 35.0, "highest_NQR_line_MHz": 17.6}, "Ba2": {"Vzz_1e21_V_per_m2": 1.02, "asymmetry": 0.47, "isotope": "137Ba", "quadrupole_coupling_size_MHz": 5.85, "highest_NQR_line_MHz": 3.03}, "Ba3": {"Vzz_1e21_V_per_m2": -5.83, "asymmetry": 0.23, "isotope": "137Ba", "quadrupole_coupling_size_MHz": 33.3, "highest_NQR_line_MHz": 16.8}, "Pd1": {"Vzz_1e21_V_per_m2": 2.34, "asymmetry": 0.47, "isotope": "105Pd", "quadrupole_coupling_size_MHz": 37.4, "highest_NQR_line_MHz": 10.8}, "Pd2": {"Vzz_1e21_V_per_m2": 1.5, "asymmetry": 0.9, "isotope": "105Pd", "quadrupole_coupling_size_MHz": 24.0, "highest_NQR_line_MHz": 6.45}, "Pt": {"Vzz_1e21_V_per_m2": 3.88, "asymmetry": 0.7, "Vzz_axis": "at 25° to its shortest bond (to Ba)"}}}, "ground_state": {"method": "r²SCAN", "program": "our DFT code", "energy_above_hull_meV_per_atom": 27, "magnetic_order": "none"}, "notes_on_the_results": {"notes": ["At Pt, a coarser mesh of k-points changes the gradient by 7%.", "By Löwdin's projections in our DFT code, Pt's d orbitals hold 9.23 electrons, and dxy + dx²−y² − (dxz + dyz)/2 − dz² is +0.01, with z along the axis of Vzz. These counts move charge from anions to cations, so they compare only between sites with like neighbours, and to about 0.03 electron. A positive imbalance makes Vzz more positive, but uneven p orbitals, which aren't counted, often outweigh it.", "The gradient at Pd1, Pd2 and Pt is what is left of large parts that cancel. In our repeats of gradients over 0.3 × 10²¹ V/m² that passed our other checks, our DFT code's and VASP's sizes differed by over a quarter at 3 of 36 sites of Pd.", "At Ba1, Ba2, Ba3, Pd1 and Pd2, a coarser mesh of k-points may change the gradient by up to a quarter, or by 0.04 × 10²¹ V/m² where it is small.", "Where the asymmetry is near 1, Vzz's sign and axis say little."]}, "run_times": {"this_property": ["Our DFT code, r²SCAN single point with electric field gradients (13 atoms, 384 k-points): 5.9 min on 16 vCPUs (Intel Xeon).", "Our DFT code, r²SCAN single point with electric field gradients on a coarser k-mesh as a check (13 atoms, 168 k-points): 1.8 min on 4 vCPUs (Intel Xeon).", "Our DFT code, r²SCAN single point (13 atoms, 168 k-points): 31 s on 16 vCPUs (AMD EPYC).", "Together these used 1.8 vCPU-hours."]}}